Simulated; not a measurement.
{"material": "amorphous SiO₂/largely crystalline HfO₂ with an oxide layer of 75% Nb and 25% Mg", "family": "dipole layers between amorphous silica and largely crystalline hafnia", "design": {"dopant": "Mg", "codopant": "Nb", "share": 75}, "added_cations_1e14_per_cm2": {"Mg": 1.81, "Nb": 5.44}, "method": "Learned potentials made this structure. NEP89 quenched the two films, and PET-MAD relaxed them, and then, with every mass set to 25 u, melted the middle of the stack at 5000 K, held it at 3200 K for 4.5 ps, cooled it to 1400 K in 9 ps and then to 100 K, and relaxed it. r²SCAN at 500 eV (PAW, Γ point, dipole correction) then relaxed it for up to 12 steps, towards 0.12 eV/Å. Atoms tagged 0 stayed where the potentials put them, and those tagged 2 moved as one body. The undoped stacks' and crystalline oxides' values were calculated beforehand in the DFT code, with the same PAW files. A threshold shift is the vacuum step of a blank, which is the same stack with a layer of HfO₂, less this stack's.", "check_against_measurements": "This method missed its check: for six elements, differences between mean shifts were 0.32 V off, where 0.25 was allowed and predicting no change gives 0.44. That supports a large change's direction, and not its size. The other quantities are unchecked. No measured shift was compared for Nb.", "limits": "There is no silicon channel, gate metal or fixed charge, and the layer was put at the interface by hand. The potentials have no explicit long-range electrostatics. PET-MAD's energies favour large dipoles more than r²SCAN's do, so it probably exaggerates differences between layers. The slab's free faces can set its gap. The melt's height is fixed by an assumed volume for each oxide, which the added thickness mostly repeats.", "note": "This is one small glass. Its step scatters from glass to glass by 0.6 to 1.2 V, depending on the layer, so only the mean of many is a prediction. A state's shares are as the DFT code divides it among the atoms, and another division would give other shares.", "zero_of_the_shifts": "The blank only adds HfO₂ to HfO₂, which should shift nothing, yet its vacuum step lies 0.26 ± 0.05 V from that of the stack with no layer, for an unknown cause. So the zero of these shifts is unsure by about that much, and those from the blank were mostly more negative than the measured ones. This layer's mean shift is negative from the blank and positive from the stack with no layer, so the calculation doesn't show which way it moves a threshold.", "threshold_shift_of_all_cells_V": {"mean": -0.23, "standard_error": 0.07, "cells": 128, "mean_from_the_stack_with_no_layer": 0.035}, "r2SCAN": {"vacuum_step_hafnia_less_silica_eV": -0.213, "slab_gap_eV": 2.839, "highest_filled_state_shares": {"O": 0.96, "Si": 0.0, "Hf": 0.04, "Mg": 0.0, "Nb": 0.0}, "lowest_empty_state_shares": {"O": 0.33, "Si": 0.02, "Hf": 0.02, "Mg": 0.0, "Nb": 0.63}, "threshold_shift_V": -1.489, "largest_force_left_eV_per_angstrom": 0.467, "dopants": {"Mg": {"effective_coordination_number": 4.83, "oxygen_bond_angstrom": 2.076, "share_of_its_oxygens_on_Si": 0.38, "share_of_its_oxygens_on_Hf": 0.38}, "Nb": {"effective_coordination_number": 4.82, "oxygen_bond_angstrom": 1.934, "share_of_its_oxygens_on_Si": 0.34, "share_of_its_oxygens_on_Hf": 0.59}}, "Si_O_Si_bridges": 42, "oxygens_on_one_Si": 12, "O_O_bonds": 0}, "structure_from_the_learned_potentials": {"cell_angstrom": [10.5, 10.5, 29.0], "elements": "O O O O O Si Si Si Si O Si Si O O O O O O O O Si Si O O Si Si O O O O Si O O Si Si O O Si O O Si Si Si Si O Si O O O O O O Si Si O O O Si O O O O O Si O O O O O Si O O Hf O Hf Hf Hf Hf O O O O O O O O O O O Hf O O O O O O O O O O O O O O Hf Hf Hf O O O O O Hf Hf Hf O O O O O Hf Hf Hf Hf Hf Hf O Hf O Hf Hf O O O O O Hf Hf O O Hf O O O O O O Mg Nb O O Nb Nb O Mg O O O O Nb O Nb O O O Nb O O O", "tags": "0110100111100100111001010110001111000011111110111000011100000000001110012211112111212112212221211212122112122121212112121221222211221111212221121111111111111111111111111", "positions_angstrom": [[1.5, 6.109, 8.465], [0.348, 2.68, 11.024], [9.547, 7.486, 12.459], [9.453, 1.032, 5.138], [7.336, 6.287, 13.271], [4.208, 8.184, 6.143], [9.647, 2.476, 5.933], [8.218, 1.958, 16.709], [0.094, 8.292, 11.477], [1.623, 8.118, 11.93], [8.136, 4.528, 9.334], [3.072, 6.487, 8.332], [7.533, 4.379, 7.835], [0.035, 4.778, 12.791], [8.498, 3.562, 5.52], [2.8, 2.696, 7.457], [10.224, 9.841, 11.716], [1.91, 4.828, 10.871], [4.167, 8.613, 11.284], [9.347, 2.106, 7.496], [7.524, 4.675, 6.248], [0.99, 3.908, 11.886], [7.769, 8.031, 7.577], [2.942, 1.728, 9.979], [6.704, 9.218, 7.607], [0.007, 6.646, 8.787], [9.438, 5.504, 9.26], [3.265, 4.152, 5.373], [8.193, 6.123, 5.864], [9.105, 8.671, 5.337], [3.345, 5.523, 11.078], [5.35, 1.17, 13.902], [9.357, 0.731, 9.626], [9.47, 0.172, 12.9], [9.963, 10.041, 5.65], [0.976, 9.902, 5.13], [5.645, 8.907, 6.422], [2.952, 1.328, 8.322], [5.638, 2.646, 10.167], [6.469, 3.389, 12.636], [3.153, 8.024, 12.398], [5.479, 9.219, 10.549], [9.422, 1.988, 10.682], [5.99, 3.884, 11.163], [9.454, 0.947, 16.77], [2.338, 2.895, 5.901], [3.171, 0.254, 15.425], [3.638, 6.511, 9.841], [6.799, 8.539, 11.252], [3.351, 7.867, 7.496], [0.69, 3.065, 5.769], [9.98, 10.101, 7.272], [4.397, 5.188, 6.011], [4.614, 1.421, 10.059], [5.826, 9.011, 8.996], [4.533, 4.518, 11.352], [5.934, 4.643, 5.808], [2.359, 10.478, 5.745], [3.961, 5.355, 7.58], [3.424, 9.337, 5.323], [2.252, 0.192, 7.378], [2.692, 1.472, 5.151], [4.458, 0.77, 8.586], [8.807, 7.499, 6.47], [10.143, 7.243, 7.333], [4.354, 6.725, 5.396], [10.477, 7.797, 9.942], [8.514, 3.109, 9.991], [6.943, 4.963, 10.374], [9.003, 0.622, 8.053], [7.481, 0.161, 7.624], [5.304, 0.276, 10.974], [3.877, 4.918, 23.441], [5.027, 3.167, 23.866], [5.103, 6.497, 17.849], [5.497, 3.262, 18.538], [2.185, 8.272, 19.517], [4.841, 9.928, 14.723], [10.277, 3.177, 23.87], [3.671, 9.661, 19.208], [6.558, 4.994, 18.062], [9.695, 2.099, 19.284], [2.585, 3.175, 23.816], [3.813, 6.9, 19.33], [5.348, 4.918, 22.052], [6.464, 10.482, 20.146], [1.846, 5.926, 14.742], [5.346, 8.42, 22.049], [10.274, 10.176, 23.865], [0.15, 0.573, 18.555], [7.832, 10.174, 23.815], [7.874, 8.424, 21.858], [5.348, 1.422, 22.047], [6.041, 8.295, 13.986], [2.582, 10.172, 23.812], [8.904, 6.273, 18.296], [1.894, 1.646, 18.084], [2.626, 1.427, 21.857], [0.042, 8.06, 18.826], [2.624, 8.426, 21.853], [6.914, 6.777, 16.294], [5.024, 10.171, 23.862], [5.022, 6.669, 23.864], [6.99, 4.55, 15.227], [5.838, 6.25, 14.708], [1.212, 10.177, 22.339], [3.265, 1.753, 16.592], [7.875, 4.923, 21.86], [10.273, 6.673, 23.866], [6.695, 3.019, 20.135], [7.83, 6.677, 23.815], [4.346, 6.895, 16.007], [6.466, 3.171, 22.34], [7.944, 1.447, 19.831], [1.216, 3.177, 22.341], [1.959, 7.461, 17.43], [5.532, 9.882, 16.518], [7.877, 1.426, 21.859], [8.825, 8.804, 16.666], [7.834, 3.174, 23.817], [2.67, 4.867, 19.688], [3.875, 8.42, 23.438], [9.125, 8.424, 23.443], [8.482, 8.325, 18.527], [6.462, 6.67, 22.341], [9.128, 4.923, 23.444], [2.581, 6.676, 23.808], [3.88, 1.42, 23.441], [1.494, 6.526, 20.263], [2.914, 1.592, 19.841], [6.463, 10.172, 22.34], [0.097, 8.426, 22.053], [0.96, 9.956, 16.927], [2.3, 3.27, 15.724], [4.09, 3.255, 20.024], [1.631, 3.148, 20.248], [9.129, 1.426, 23.444], [5.447, 9.978, 18.523], [0.098, 1.429, 22.053], [2.626, 4.92, 21.855], [1.211, 6.674, 22.337], [8.915, 10.126, 19.237], [0.483, 8.18, 14.896], [0.096, 4.925, 22.051], [8.353, 9.678, 13.606], [7.089, 1.651, 17.877], [4.454, 1.427, 18.333], [10.454, 6.29, 14.012], [7.608, 8.039, 12.83], [5.061, 2.721, 16.171], [3.374, 8.609, 13.882], [8.082, 5.265, 16.755], [10.217, 9.686, 15.65], [1.349, 10.296, 20.093], [2.466, 7.675, 15.492], [9.824, 5.898, 15.999], [8.673, 3.494, 16.989], [8.835, 1.431, 12.105], [6.388, 8.095, 18.614], [2.725, 4.377, 14.355], [4.616, 4.556, 14.289], [6.072, 2.815, 14.471], [7.58, 1.932, 15.21], [10.415, 0.471, 14.167], [1.165, 4.932, 18.206], [0.368, 6.437, 17.637], [4.05, 4.706, 18.05], [3.423, 6.41, 12.465], [2.197, 3.332, 12.895]]}, "structure_after_r2SCAN": {"cell_angstrom": [10.5, 10.5, 29.0], "elements": "O O O O O Si Si Si Si O Si Si O O O O O O O O Si Si O O Si Si O O O O Si O O Si Si O O Si O O Si Si Si Si O Si O O O O O O Si Si O O O Si O O O O O Si O O O O O Si O O Hf O Hf Hf Hf Hf O O O O O O O O O O O Hf O O O O O O O O O O O O O O Hf Hf Hf O O O O O Hf Hf Hf O O O O O Hf Hf Hf Hf Hf Hf O Hf O Hf Hf O O O O O Hf Hf O O Hf O O O O O O Mg Nb O O Nb Nb O Mg O O O O Nb O Nb O O O Nb O O O", "tags": "0110100111100100111001010110001111000011111110111000011100000000001110012211112111212112212221211212122112122121212112121221222211221111212221121111111111111111111111111", "positions_angstrom": [[1.5, 6.109, 8.465], [0.361, 2.596, 11.164], [9.757, 7.349, 12.479], [9.453, 1.032, 5.138], [7.375, 6.219, 13.166], [4.208, 8.184, 6.143], [9.647, 2.476, 5.933], [8.275, 1.974, 16.58], [0.212, 8.262, 11.486], [1.792, 8.319, 11.801], [8.168, 4.497, 9.328], [3.072, 6.487, 8.332], [7.533, 4.379, 7.835], [0.772, 4.59, 13.149], [8.498, 3.562, 5.52], [2.8, 2.696, 7.457], [10.186, 9.77, 11.688], [1.932, 4.694, 10.766], [4.446, 8.354, 11.362], [9.347, 2.106, 7.496], [7.524, 4.675, 6.248], [1.328, 3.67, 11.909], [7.769, 8.031, 7.577], [2.899, 1.68, 9.973], [6.704, 9.218, 7.607], [0.014, 6.642, 8.786], [9.444, 5.5, 9.243], [3.265, 4.152, 5.373], [8.193, 6.123, 5.864], [9.105, 8.671, 5.337], [3.314, 5.492, 11.029], [5.231, 1.199, 13.963], [9.38, 0.719, 9.619], [9.507, 0.115, 12.905], [9.963, 10.041, 5.65], [0.976, 9.902, 5.13], [5.645, 8.907, 6.422], [2.952, 1.328, 8.322], [5.595, 2.585, 10.222], [6.458, 3.382, 12.629], [3.249, 7.963, 12.388], [5.604, 9.162, 10.592], [9.44, 1.94, 10.719], [5.986, 3.86, 11.162], [9.481, 0.924, 16.661], [2.338, 2.895, 5.901], [3.396, -0.167, 15.711], [3.595, 6.535, 9.838], [7.032, 8.667, 11.238], [3.351, 7.867, 7.496], [0.69, 3.065, 5.769], [9.98, 10.101, 7.272], [4.397, 5.188, 6.011], [4.569, 1.36, 10.094], [5.866, 8.997, 9.012], [4.595, 4.616, 11.282], [5.934, 4.643, 5.808], [2.359, 10.478, 5.745], [3.961, 5.355, 7.58], [3.424, 9.337, 5.323], [2.252, 0.192, 7.378], [2.692, 1.472, 5.151], [4.458, 0.77, 8.586], [8.807, 7.499, 6.47], [10.143, 7.243, 7.333], [4.354, 6.725, 5.396], [10.524, 7.767, 9.952], [8.609, 3.097, 9.99], [6.979, 4.895, 10.362], [9.003, 0.622, 8.053], [7.481, 0.161, 7.624], [5.205, 0.185, 11.0], [3.887, 4.89, 23.304], [5.037, 3.14, 23.729], [5.145, 6.543, 17.932], [5.548, 3.263, 18.389], [2.26, 8.289, 19.438], [5.053, 9.863, 14.712], [10.287, 3.149, 23.733], [3.814, 9.286, 18.696], [6.639, 5.062, 18.035], [9.744, 2.09, 19.16], [2.595, 3.147, 23.68], [3.879, 6.734, 19.475], [5.358, 4.891, 21.915], [6.48, 10.467, 20.0], [2.071, 5.926, 14.956], [5.356, 8.392, 21.912], [10.284, 10.148, 23.728], [0.182, 0.555, 18.432], [7.842, 10.147, 23.678], [7.884, 8.396, 21.721], [5.358, 1.394, 21.91], [6.196, 8.251, 13.91], [2.592, 10.144, 23.675], [9.005, 6.239, 18.39], [1.934, 1.629, 17.952], [2.636, 1.399, 21.72], [0.142, 8.167, 18.816], [2.634, 8.398, 21.716], [7.214, 6.792, 16.105], [5.034, 10.143, 23.725], [5.032, 6.641, 23.727], [6.967, 4.518, 15.251], [5.908, 6.24, 14.702], [1.222, 10.149, 22.202], [3.317, 1.595, 16.498], [7.885, 4.895, 21.723], [10.283, 6.645, 23.729], [6.719, 3.007, 20.013], [7.84, 6.649, 23.678], [4.576, 7.068, 16.063], [6.476, 3.143, 22.203], [7.983, 1.452, 19.707], [1.226, 3.149, 22.204], [2.047, 7.387, 17.46], [6.021, 9.955, 16.362], [7.887, 1.398, 21.722], [8.952, 8.767, 16.66], [7.844, 3.146, 23.68], [2.789, 4.861, 19.565], [3.885, 8.392, 23.301], [9.135, 8.396, 23.306], [8.597, 8.305, 18.526], [6.472, 6.643, 22.204], [9.138, 4.895, 23.307], [2.591, 6.648, 23.671], [3.89, 1.393, 23.304], [1.39, 6.437, 19.989], [2.911, 1.657, 19.738], [6.473, 10.144, 22.203], [0.106, 8.398, 21.916], [1.017, 9.941, 16.836], [2.355, 3.027, 15.471], [4.142, 3.254, 19.884], [1.652, 3.129, 20.132], [9.139, 1.398, 23.307], [5.574, 9.971, 18.311], [0.108, 1.402, 21.916], [2.636, 4.893, 21.718], [1.221, 6.647, 22.2], [8.971, 10.143, 19.182], [0.623, 8.194, 14.801], [0.106, 4.897, 21.914], [8.5, 9.56, 13.693], [7.148, 1.706, 17.76], [4.484, 1.356, 18.263], [10.748, 6.27, 14.197], [7.769, 7.95, 12.797], [5.061, 2.721, 16.186], [3.537, 8.518, 13.853], [8.196, 5.301, 16.768], [10.269, 9.64, 15.574], [1.522, 10.299, 19.943], [2.618, 7.78, 15.571], [9.983, 5.919, 16.129], [8.77, 3.497, 16.847], [8.808, 1.344, 12.101], [6.502, 8.068, 18.525], [2.671, 4.332, 14.25], [4.583, 4.6, 14.289], [6.047, 2.857, 14.482], [7.586, 1.939, 15.102], [10.503, 0.482, 14.101], [1.366, 4.781, 18.06], [0.498, 6.346, 17.857], [4.147, 4.735, 17.925], [3.211, 6.321, 12.44], [2.63, 3.093, 12.68]]}, "run_times": ["melt and quench of 2 cells with the learned potential PET-MAD, 64 runs (169 atoms): 3,470 to 7,090 s each on 4 vCPUs (AMD EPYC, Intel Xeon).", "r²SCAN relaxation, 128 runs (169 atoms): 114 to 1,054 s each on 16 vCPUs (AMD EPYC, Intel Xeon).", "HSE06 single point, 4 runs (169 atoms): 475 to 845 s each on 16 vCPUs (AMD EPYC, Intel Xeon)."]}